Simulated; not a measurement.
{"formula": "InMoO4", "space_group": "Cmmm", "property": "electronic permittivity and Born charges", "method": {"name": "HSE06 perturbation theory, with the ions held, on the structure from r²SCAN+U (U = 2.7 eV on Mo), in its magnetic order", "program": "dft", "known_error": "In our tests of HSE06 on 15 magnetic insulators, beside four in which it gave no value or didn't finish, the electronic permittivity was typically 6% from the measured one, and no crystal's mean error was much over 10%, except in two compounds of Eu, whose values were 20 and 51% too high, but no tested crystal had a moment on a 4d or 5d metal."}, "notes": ["The indices and the reflectance, at normal incidence, hold well below the gap and above the vibrations, and the polarisability is by Clausius and Mossotti's relation. A single permittivity is a mean over directions, and the single index and the reflectance follow from the mean electronic permittivity. The principal indices are listed lowest first, and the birefringence is their spread.", "Tensors have x along a and y in the plane of a and b, and a Born tensor is that of the atom at its site's listed position, with a row for each direction of the field. An element's sites are numbered in the structure's order.", "The structure's stability wasn't tested in HSE06.", "The remaining notes are on the crystal's structure and ground state.", "The gap in r²SCAN+U may be too narrow, but a U on Mo or W can also open a gap in a crystal that is really a metal.", "r²SCAN+U can choose the wrong magnetic order, or give one to a crystal that really has none.", "A U can give moments to a compound with one d electron that really has none, as it does the metal SrVO₃, and VO₂, whose ions really pair."], "caution": "Some of these results are doubtful; see the notes after them.", "values": {"electronic_permittivity": 5.26, "refractive_index": 2.29, "principal_refractive_indices": [2.047, 2.388, 2.423], "birefringence": 0.377, "reflectance_below_the_gap": 0.154, "electronic_polarisability_Å3_per_formula_unit": 10.1, "electronic_permittivity_tensor": [[5.7, 0, 0], [0, 4.19, 0], [0, 0, 5.87]], "born_charges_e": [{"site": "In", "mean": 4.16, "tensor": [[4.87, 0, 0], [0, 4.19, 0], [0, 0, 3.41]]}, {"site": "Mo", "mean": 6.76, "tensor": [[7.94, 0, 0], [0, 3.51, 0], [0, 0, 8.85]]}, {"site": "O1", "mean": -2.82, "tensor": [[-5.07, 0, 0], [0, -1.22, 0], [0, 0, -2.17]]}, {"site": "O2", "mean": -2.64, "tensor": [[-1.33, 0, 0], [0, -2.63, 0], [0, 0, -3.96]]}]}, "structure": {"cell": {"a": 6.645, "b": 6.781, "c": 3.209}, "sites": [["In", "2a", 0, 0, 0], ["Mo", "2c", 0.5, 0, 0.5], ["O", "4h", 0.2156, 0, 0.5], ["O", "4i", 0, 0.3165, 0]], "relaxed_in": "r²SCAN+U (U = 2.7 eV on Mo)", "starting_structure": "a calculated one from the Alexandria database"}, "ground_state": {"method": "r²SCAN+U", "program": "dft", "energy_above_hull_meV_per_atom": 8, "magnetic_order": "ferromagnetic", "kind_of_order_is_decided_in_this_method": false}, "notes_on_the_results": {"notes": ["The field's k-mesh was a little too coarse. So HSE06's response is corrected by half of the change that PBEsol+U shows from that mesh to a converged one, since HSE06's electronic permittivity changed by about that share in our tests. Uncorrected, the mean electronic permittivity is 5.17.", "The remaining notes are on the crystal's structure and ground state.", "The magnetic order is undecided, since the lowest states are too close to rank with confidence.", "The gap depends on the order: in r²SCAN+U and on the same k-points, another state, with opposed spins and no net moment, has a gap that is 0.22 eV wider.", "A U works against bonds between atoms of Mo or W, and favours moments in their place: in our tests with r²SCAN, it removed the pairs of MoO₂'s measured structure, and took the real La₂Mo₂O₇ from 9 to 67 meV per atom above the hull. Here such atoms have moments and lie near enough to bond, so those moments, the structure and any gap may be false, and the crystal may seem more stable than it is."]}, "run_times": {"this_property": ["HSE06 single point (6 atoms, 54 k-points, spin-polarised): 15 s on 16 vCPUs (AMD EPYC).", "HSE06 DFPT permittivity and Born charges with their ground state (6 atoms, 54 k-points, spin-polarised): 4.0 min on 16 vCPUs (AMD EPYC).", "PBEsol+U single point, 5 runs (6 atoms, spin-polarised): from 4 s (128 k-points) to 10 s (512 k-points) on 4 vCPUs, summing to 31 s.", "PBEsol+U search for the lowest filling of the orbitals, 2 runs (6 atoms, 45 k-points, spin-polarised, light settings): 3 to 12 s each on 4 vCPUs (Intel Xeon).", "PBEsol+U single point with band energies, 3 runs (6 atoms, 512 k-points, spin-polarised): from 13 s (bands at 34 k-points) to 17 s (bands at 144 k-points) on 4 vCPUs (Intel Xeon), summing to 44 s.", "PBEsol+U DFPT permittivity and Born charges with their ground state, 2 runs (6 atoms, spin-polarised): 46 s (54 k-points) and 4.0 min (192 k-points, 768-point k-mesh for the field's response in a reduced basis) on 4 vCPUs (Intel Xeon).", "Together these used 92 vCPU-minutes."]}}